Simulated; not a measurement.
{"title": "First ligand exchange, on θ-TaN(0001), with a full layer of NH in the places of the next N: Ta(NtBu)(NEtMe)₃ binds at N–H and loses NEtMe as HNEtMe", "sort": "first ligand exchange", "process": "Steps of this sort occur in a precursor's half-cycle of atomic layer deposition. These molecules and this surface are one of many combinations that were calculated for comparison, and need not be a working process.", "equation": "N–H* + Ta(NtBu)(NEtMe)₃ → N–Ta(NtBu)(NEtMe)₂* + HNEtMe", "notation": "A star marks what is bound to the surface. NtBu is tert-butylimido and NEtMe is ethylmethylamido.", "surface": "θ-TaN(0001), with a full layer of NH in the places of the next N", "molecules": ["Ta(NtBu)(NEtMe)₃, (tert-butylimido)tris(ethylmethylamido)tantalum (TBTEMT)", "HNEtMe, ethylmethylamine"], "series": [{"series": "on several surfaces: Ta(NtBu)(NEtMe)₃ binds at X–H and loses NEtMe as HNEtMe", "what_changes": "the surface", "here": "θ-TaN(0001), with a full layer of NH in the places of the next N"}, {"series": "on θ-TaN(0001), with a full layer of NH in the places of the next N: Ta(NtBu)L₃ binds at N–H and loses L as HL", "what_changes": "the ligand L", "here": "NEtMe"}], "method": {"slab": "The slab was cut from the bulk crystal, with 7 atomic layers, and Ta outermost on both sides. The lowest 3 are held at the bulk's places. The cell has r²SCAN+rVV10's own lattice constants. θ-TaN has the structure of WC, and isn't the usual hexagonal phase, ε. Barrier films are mostly cubic or amorphous. The full, ordered layer is an idealised ending. For this record DFT relaxed all but the 36 held atoms of the slab's 108 (Ta₄₈N₄₈H₁₂), in a periodic cell of 10.15 by 10.15 Å at 120° (0.89 nm²) that is 32.5 Å high.", "dft": "Plane-wave PAW DFT in our DFT code, with a cutoff of 510 eV (around which the plane waves fade out), a 3×3 mesh of k-points shifted from Γ by 0.5 and 0.5 of a step, Gaussian smearing of 0.2 eV and a dipole correction. Each gas is one molecule in a box, at the same cutoff. Structures were converged on r²SCAN+rVV10's own forces, to 0.03 eV/Å unless a doubt says otherwise, by our optimiser, in which a learned potential only chooses the next point. Each energy is then a single point with a search for lower electronic states, magnetic ones included. The values in rev-vdW-DF2 and RPBE are such single points on r²SCAN+rVV10's structures, and not those methods' own minima or saddles. RPBE has no dispersion term, so can put a state that dispersion binds, as it does a large adsorbed molecule, far too high.", "search": "Paths were searched with the potential PET-MAD (PET-MAD-S 1.6, learned from r²SCAN without spin), with D3(BJ) added. From 8 choices of reacting atoms it relaxed 224 poses with the bonds half made, tried to climb from 32 of them to saddles, and drove the bonds from 20 other starts, and found 40 paths, repeats included. The choices were of these sorts: at an NH bonded to three Ta, with that group's own hydrogen; at an NH bonded to three Ta, with the proton of a neighbour, an NH bonded to three Ta; at an NH bonded to three Ta, with that group's own hydrogen, from a start that also touches an NH bonded to three Ta. A second learned potential made 192 further searches for saddles and relaxed 200 poses of the adsorbed gas. 5 of the lowest paths were then tried in DFT. The record gives one that runs downhill from the gas if there is one, and otherwise the lowest, preferring those without side reactions. Each saddle has a negative curvature in DFT, and was followed down on both sides. A lower path, or another reaction altogether, may exist. Any barrier between the gas and the path's start wasn't searched for in DFT.", "zero_point_terms": "They are harmonic, from the vibrations of 16 atoms at and around the reacting bonds, with all the others held. Each is for r²SCAN+rVV10's own states, and needn't suit a method whose value is between others. None is given for a value whose free molecule isn't wholly among those atoms.", "warnings": "The optimiser's points go through the program's interface for dynamics, which can warn of a trajectory's energy whenever the search jumps to an unrelated structure. A real change of electronic state at a given structure shows against its single point, and is then listed as a doubt."}, "known_errors": ["This sort of step missed our check against measurements. Against 4 measured apparent activation energies, of silanes with silica's OH and of water with Al–CH₃, with zero-point terms added, r²SCAN+rVV10 was off by 0.27 eV on average (31% of their mean size), and too low in 2. On the same structures the error was 0.26 eV (30%) in HSE06-D3(BJ), 0.28 eV (33%) in rev-vdW-DF2, 0.48 eV (56%) in RPBE. Of 5 differences over 0.3 eV between those cases, r²SCAN+rVV10 had the right sign in 3, and was off by 0.45 eV (55%) on average. One reference was measured in supercritical CO₂, and one is our slope through two measured rates. No barrier of a metal precursor, or on a nitride, was checked. As a rough test of energies, one molecule's ligand exchanges in r²SCAN+rVV10 released this share of a whole cycle's measured heat, which includes the film's condensation: 72% for Al₂O₃.", "In 97 random steps of this kind, searched with one potential, a second search with twice the tries found a path more than 0.1 eV lower, or one with no barrier, in 16, where barriers averaged 0.9 eV. Three slower ones hadn't ended, and neither search can find a mechanism that wasn't among its routes.", "On our structures, mostly of non-metals, VASP's single points repeated 133 of r²SCAN+rVV10's barriers to 0.008 eV on average (1% of their mean size), and 159 reaction energies to 0.012 eV (1%). A finer k-mesh moved such values by under 0.01 eV on average (under 1%), and by 0.17 eV at most.", "Energies are electronic ones, extrapolated to no smearing, with no zero-point, thermal or entropy terms and no spin–orbit coupling. They hold for this slab and coverage, and the slab's size wasn't varied for this case."], "doubts": ["Some of these results are doubtful; see the notes after them."], "reacting_bonds": {"site_and_mechanism": "at an NH bonded to three Ta, with the proton of a neighbour, an NH bonded to three Ta", "bonds_to_form": ["H108–N126", "Ta109–N85"], "bonds_to_break": ["N107–H108"], "bonds_free_to_break_or_stay": ["Ta109–N126"]}, "outcome": "One saddle was found on the path.", "values": [{"quantity": "barrier", "definition": "The energy of the saddle less that of the adsorbed complex. The path itself starts 1.17 eV above the latter, and no barrier between those two was calculated.", "eV": {"r²SCAN+rVV10": 1.19, "rev-vdW-DF2": 1.31, "RPBE": 2.74}, "agreement": "The slab's 2 methods with dispersion span 0.12 eV, or 10% of r²SCAN+rVV10's value.", "zero_point_term_to_add_eV": {"r²SCAN+rVV10": -0.15}}, {"quantity": "saddle's energy from the gas"}, {"quantity": "reverse barrier", "definition": "The energy of the saddle less that of the path's end.", "eV": {"r²SCAN+rVV10": 0.18, "rev-vdW-DF2": 0.21, "RPBE": 0.27}, "agreement": "The slab's 2 methods with dispersion span 0.03 eV, or 17% of r²SCAN+rVV10's value.", "zero_point_term_to_add_eV": {"r²SCAN+rVV10": -0.13}}, {"quantity": "largest rise", "definition": "Each method's own largest rise from one state to a later one, between the reactants and the products, among the states that it calculated. In r²SCAN+rVV10 it's from the adsorbed complex to the saddle.", "eV": {"r²SCAN+rVV10": 1.19, "rev-vdW-DF2": 1.31, "RPBE": 3.6}, "agreement": "The slab's 2 methods with dispersion span 0.12 eV, or 10% of r²SCAN+rVV10's value.", "zero_point_term_to_add_eV": {"r²SCAN+rVV10": -0.15}}, {"quantity": "adsorption energy", "definition": "The energy of the adsorbed complex less that of the reactants apart. It's negative where the gas binds, before it reacts. Only places near the reacting sites were searched.", "eV": {"r²SCAN+rVV10": -1.42, "rev-vdW-DF2": -1.11, "RPBE": 0.87}, "agreement": "The slab's 2 methods with dispersion agree on the sign, and span 0.31 eV, or 22% of r²SCAN+rVV10's value. RPBE, without dispersion, has the opposite sign to r²SCAN+rVV10."}, {"quantity": "reaction energy"}, {"quantity": "reaction energy to the lowest product found"}, {"quantity": "reaction energy before anything leaves"}, {"quantity": "desorption energy of what leaves", "definition": "The energy of the products apart less that of the path's end. It includes the surface's relaxation afterwards, and no barrier to it was searched for.", "eV": {"r²SCAN+rVV10": -0.06, "rev-vdW-DF2": -0.13, "RPBE": -1.44}, "agreement": "The slab's 2 methods with dispersion agree on the sign, and span 0.07 eV. RPBE, without dispersion, has the same sign as r²SCAN+rVV10."}], "rate_constants": {"about": "log₁₀ of rates in s⁻¹ over one saddle at one site, by harmonic transition-state theory. Each takes its method's energies, and r²SCAN+rVV10's quantum vibrations of the atoms that the zero-point terms cover, with those under 50 cm⁻¹ raised to that. The spread is that of the methods with dispersion. It isn't the whole error, since tunnelling, other paths, anharmonic motion and the other atoms' entropy are left out. None is given where a barrier is too low for the theory, or from a molecule that the method binds by under 3kT. They haven't been checked against measurements, and aren't rates of growth or etching.", "tables": [{"of": "From the adsorbed complex over the saddle. The molecule can desorb instead, so this doesn't rank gases by how readily they react.", "rates": [{"celsius": 100, "log10_per_second": {"r²SCAN+rVV10": -1.1, "rev-vdW-DF2": -2.8, "RPBE": null}, "spread_in_decades": 1.7}, {"celsius": 200, "log10_per_second": {"r²SCAN+rVV10": 1.9, "rev-vdW-DF2": 0.6, "RPBE": null}, "spread_in_decades": 1.3}, {"celsius": 300, "log10_per_second": {"r²SCAN+rVV10": 3.9, "rev-vdW-DF2": 2.8, "RPBE": null}, "spread_in_decades": 1.1}, {"celsius": 400, "log10_per_second": {"r²SCAN+rVV10": 5.3, "rev-vdW-DF2": 4.3, "RPBE": null}, "spread_in_decades": 1.0}]}]}, "notes": ["In rev-vdW-DF2 the atoms' moments differ much from r²SCAN+rVV10's in the surface before the step, the saddle, the path's end, the adsorbed complex and the surface after the step.", "In RPBE the atoms' moments differ much from r²SCAN+rVV10's in the surface before the step, the saddle, the path's end, the adsorbed complex and the surface after the step."], "states": {"about": "All of these are r²SCAN+rVV10's, unless a key names another method. An atom's number is its place in the cell, and a bonded neighbour is any atom within about 1.3 times the sum of the covalent radii, which at a saddle can be a mere contact. Energies count from the surface before the step, with any arriving gas far away. An imaginary wavenumber is from DFT's curvature along a direction that the optimiser's model gave, so its size is a lower limit. Stiff vibrations are the harmonic ones above 1300 cm⁻¹, of the atoms around the reacting bonds alone. Atoms' moments are Hirshfeld's. Where a molecule has no bound empty level, its LUMO is a state of its box. The dipole is the whole cell's, and is positive where its positive end is on top.", "in_order": [{"state": "the surface before the step", "is": "a minimum", "lengths_Å": {"N107–H108": 1.01}, "stiff_vibrations_per_cm": [3524, 3526], "bonded_neighbours_Å": {"N85": "H86 1.01, Ta74 2.09, Ta77 2.09, Ta73 2.09", "N107": "H108 1.01, Ta73 2.09, Ta84 2.09, Ta76 2.09", "H108": "N107 1.01"}, "bader_charges_e": {"N85": -1.43, "N107": -1.43, "H108": 0.35}, "moments_muB": {"cell": 0.34, "N85": 0.02, "N107": 0.02, "H108": 0.0}, "work_function_eV": 2.92, "cell's_moment_by_method_muB": {"r²SCAN+rVV10": 0.3, "rev-vdW-DF2": 0.0, "RPBE": 0.0}, "dipole_e_Å": 1.13}, {"state": "the arriving gas", "is": "a molecule of TaC₁₃H₃₃N₄", "lengths_Å": {"Ta109–N126": 1.98}, "bonded_neighbours_Å": {"Ta109": "N114 1.78, N126 1.98, N150 1.99, N138 2.02", "N126": "C127 1.45, C125 1.46, Ta109 1.98"}, "bader_charges_e": {"Ta109": 2.5, "N126": -1.24}, "homo_lumo_gap_eV": {"r²SCAN+rVV10": 4.19}}, {"state": "the adsorbed complex", "is": "a minimum off the path, the lowest that was found with the gas whole, which may lie at another site", "energy_eV": -1.42, "lengths_Å": {"Ta109–N126": 2.0, "H115–H104": 1.96, "H132–H102": 2.04}, "stiff_vibrations_per_cm": [3498, 3522], "bonded_neighbours_Å": {"H102": "N101 1.01", "H104": "N103 1.01", "Ta109": "N114 1.78, N150 1.99, N126 2.00, N138 2.01", "H115": "C110 1.09", "N126": "C127 1.45, C125 1.46, Ta109 2.00", "H132": "C125 1.10"}, "bader_charges_e": {"H102": 0.35, "H104": 0.36, "Ta109": 2.51, "H115": 0.01, "N126": -1.25, "H132": -0.01, "sum over the atoms from the gas": 0.0}, "moments_muB": {"cell": 0.65, "H102": 0.0, "H104": 0.01, "Ta109": 0.0, "H115": 0.0, "N126": 0.0, "H132": 0.0}, "work_function_eV": 2.72, "dipole_e_Å": 1.24}, {"state": "the path's start", "is": "a minimum", "lengths_Å": {"H108–N126": 1.66, "Ta109–N85": 2.3, "N107–H108": 1.06, "Ta109–N126": 2.17}, "other_bonds_since_the_reactants": "Ta77–H86 formed"}, {"state": "the saddle", "is": "a saddle", "energy_eV": -0.24, "lengths_Å": {"H108–N126": 1.4, "Ta109–N85": 2.26, "N107–H108": 1.17, "Ta109–N126": 2.27}, "angles_deg": {"N107–H108–N126": 178, "Ta109–N126–H108": 107, "N126–Ta109–N85": 88}, "imaginary_wavenumber_per_cm": 251, "stiff_vibrations_per_cm": [1335, 1365, 2973], "bonded_neighbours_Å": {"N85": "H86 1.05, Ta74 2.24, Ta73 2.25, Ta109 2.26, Ta77 2.37", "N107": "H108 1.17, Ta84 2.04, Ta76 2.04, Ta73 2.05", "H108": "N107 1.17", "Ta109": "N114 1.78, N150 2.02, N138 2.12, N85 2.26, N126 2.27", "N126": "C127 1.46, C125 1.47, Ta109 2.27"}, "bader_charges_e": {"N85": -1.48, "N107": -1.49, "H108": 0.49, "Ta109": 2.56, "N126": -1.16}, "moments_muB": {"cell": 0.68, "N85": -0.01, "N107": 0.02, "H108": 0.0, "Ta109": 0.0, "N126": 0.02}, "work_function_eV": 3.37, "dipole_e_Å": 0.92, "other_bonds_since_the_reactants": "Ta77–H86 formed"}, {"state": "the path's end", "is": "a minimum", "energy_eV": -0.41, "lengths_Å": {"H108–N126": 1.06, "Ta109–N85": 2.21, "N107–H108": 1.59, "Ta109–N126": 2.45}, "stiff_vibrations_per_cm": [1331, 1531, 2576, 2971], "bonded_neighbours_Å": {"N85": "H86 1.05, Ta109 2.21, Ta73 2.26, Ta74 2.29, Ta77 2.41", "N107": "Ta76 2.00, Ta84 2.01, Ta73 2.03", "H108": "N126 1.06", "Ta109": "N114 1.79, N150 2.01, N138 2.07, N85 2.21, N126 2.45", "N126": "H108 1.06, C127 1.47, C125 1.48, Ta109 2.45"}, "bader_charges_e": {"N85": -1.48, "N107": -1.44, "H108": 0.47, "Ta109": 2.55, "N126": -1.14}, "moments_muB": {"cell": 1.37, "N85": -0.01, "N107": 0.01, "H108": 0.0, "Ta109": 0.0, "N126": 0.0}, "work_function_eV": 2.94, "dipole_e_Å": 1.13, "other_bonds_since_the_reactants": "Ta77–H86 formed"}, {"state": "the surface after the step", "is": "a minimum", "lengths_Å": {"Ta109–N85": 2.49}, "stiff_vibrations_per_cm": [3465], "bonded_neighbours_Å": {"N85": "H86 1.02, Ta74 2.12, Ta73 2.13, Ta77 2.18, Ta109 2.49", "N107": "Ta84 1.96, Ta76 1.97, Ta73 2.08", "Ta109": "N114 1.80, N150 2.02, N138 2.06, N103 2.28, N105 2.31, N85 2.49"}, "bader_charges_e": {"N85": -1.53, "N107": -1.36, "Ta109": 2.58}, "moments_muB": {"cell": 1.32, "N85": 0.0, "N107": -0.01, "Ta109": 0.0}, "work_function_eV": 3.65, "dipole_e_Å": 0.78, "other_bonds_since_the_reactants": "N103–Ta109 and N105–Ta109 formed"}, {"state": "the leaving gas", "is": "a molecule of C₃H₉N", "lengths_Å": {"H108–N126": 1.01}, "stiff_vibrations_per_cm": [1473, 3493], "bonded_neighbours_Å": {"H108": "N126 1.01", "N126": "H108 1.01, C127 1.45, C125 1.45"}, "bader_charges_e": {"H108": 0.33, "N126": -1.03}, "homo_lumo_gap_eV": {"r²SCAN+rVV10": 5.15}}]}, "structures": {"about": "Positions in Å of the reacting groups and the atoms that hold them, with the vacuum along +z. The slab is periodic in its plane, so two bonded atoms may be printed a cell apart. The minima and saddles are r²SCAN+rVV10's.", "the path's start": "Ta73 -2.51 4.40 14.67; Ta74 -2.54 7.33 14.66; Ta76 -0.02 2.94 14.64; Ta77 0.01 5.85 14.64; Ta84 -2.53 1.49 14.64; N85 -1.79 5.89 16.18; H86 -0.85 6.25 16.48; N107 -1.68 2.92 15.85; H108 -1.75 3.19 16.87; Ta109 -2.16 5.81 18.45; C110 -5.95 7.09 19.10; C111 -5.19 5.83 19.55; C112 -5.15 5.81 21.08; C113 -5.97 4.58 19.08; N114 -3.85 5.82 19.00; H115 -5.51 7.98 19.55; H116 -7.00 7.03 19.42; H117 -5.92 7.20 18.02; H118 -6.16 5.84 21.49; H119 -4.60 6.67 21.46; H120 -4.67 4.90 21.45; H121 -5.54 3.68 19.51; H122 -7.01 4.65 19.41; H123 -5.95 4.49 18.00; C124 -3.17 2.45 20.26; C125 -2.96 2.72 18.77; N126 -1.89 3.66 18.46; C127 -0.63 3.07 18.88; H128 -3.33 3.38 20.80; H129 -2.31 1.94 20.70; H130 -4.05 1.81 20.41; H131 -3.89 3.09 18.33; H132 -2.75 1.76 18.27; H133 -0.57 2.02 18.56; H134 -0.48 3.09 19.97; H135 0.23 3.58 18.43; C136 -3.16 9.16 20.26; C137 -2.93 8.90 18.77; N138 -1.85 7.97 18.46; C139 -0.60 8.55 18.91; H140 -4.03 9.79 20.41; H141 -2.31 9.66 20.72; H142 -3.31 8.21 20.79; H143 -3.85 8.54 18.32; H144 -2.71 9.87 18.29; H145 -0.47 8.52 20.00; H146 0.27 8.05 18.48; H147 -0.53 9.61 18.59; C148 -0.87 6.67 22.42; C149 -1.30 5.57 21.47; N150 -0.95 5.79 20.08; C151 0.48 5.81 19.85; H152 -1.19 6.44 23.44; H153 0.22 6.79 22.44; H154 -1.30 7.63 22.13; H155 -2.39 5.45 21.52; H156 -0.87 4.61 21.81; H157 0.96 4.91 20.27; H158 0.71 5.81 18.77; H159 0.98 6.69 20.27", "the saddle": "Ta73 -2.51 4.40 14.67; Ta74 -2.54 7.33 14.66; Ta76 -0.03 2.94 14.65; Ta77 0.01 5.85 14.64; Ta84 -2.52 1.50 14.65; N85 -1.79 5.89 16.20; H86 -0.84 6.25 16.48; N107 -1.69 2.93 15.84; H108 -1.78 3.24 16.96; Ta109 -2.15 5.82 18.43; C110 -5.93 7.06 19.11; C111 -5.18 5.79 19.55; C112 -5.13 5.76 21.08; C113 -5.97 4.55 19.07; N114 -3.84 5.78 18.99; H115 -5.49 7.94 19.57; H116 -6.98 7.00 19.42; H117 -5.90 7.18 18.03; H118 -6.15 5.81 21.49; H119 -4.57 6.61 21.46; H120 -4.67 4.85 21.44; H121 -5.53 3.64 19.48; H122 -7.00 4.61 19.41; H123 -5.96 4.48 17.98; C124 -3.16 2.49 20.20; C125 -2.97 2.68 18.70; N126 -1.87 3.57 18.32; C127 -0.63 2.97 18.79; H128 -3.27 3.45 20.71; H129 -2.31 1.97 20.66; H130 -4.05 1.89 20.40; H131 -3.89 3.06 18.26; H132 -2.78 1.69 18.25; H133 -0.60 1.90 18.54; H134 -0.50 3.07 19.87; H135 0.24 3.43 18.32; C136 -3.16 9.18 20.28; C137 -2.93 8.89 18.80; N138 -1.87 7.92 18.53; C139 -0.60 8.49 18.94; H140 -4.02 9.85 20.41; H141 -2.30 9.67 20.74; H142 -3.36 8.25 20.83; H143 -3.85 8.53 18.35; H144 -2.68 9.84 18.30; H145 -0.46 8.49 20.04; H146 0.25 7.95 18.52; H147 -0.51 9.53 18.60; C148 -0.84 6.63 22.35; C149 -1.28 5.49 21.43; N150 -0.94 5.68 20.04; C151 0.49 5.67 19.79; H152 -1.14 6.42 23.38; H153 0.24 6.76 22.35; H154 -1.30 7.57 22.04; H155 -2.36 5.38 21.50; H156 -0.84 4.55 21.80; H157 0.97 4.77 20.21; H158 0.71 5.68 18.72; H159 1.00 6.54 20.22", "the path's end": "Ta73 -2.53 4.38 14.68; Ta74 -2.52 7.32 14.67; Ta76 -0.04 2.95 14.66; Ta77 0.01 5.87 14.65; Ta84 -2.53 1.50 14.65; N85 -1.79 5.84 16.25; H86 -0.83 5.51 16.52; N107 -1.69 2.92 15.80; H108 -1.91 3.42 17.29; Ta109 -2.20 6.04 18.41; C110 -5.98 7.17 19.09; C111 -5.22 5.92 19.55; C112 -5.17 5.93 21.09; C113 -5.99 4.66 19.11; N114 -3.88 5.92 19.00; H115 -5.56 8.07 19.53; H116 -7.03 7.10 19.40; H117 -5.96 7.26 18.00; H118 -6.18 5.97 21.49; H119 -4.62 6.80 21.45; H120 -4.69 5.03 21.47; H121 -5.57 3.77 19.56; H122 -7.03 4.73 19.42; H123 -5.96 4.55 18.02; C124 -3.21 2.66 20.30; C125 -3.06 2.74 18.80; N126 -1.94 3.60 18.34; C127 -0.69 3.02 18.83; H128 -3.28 3.66 20.73; H129 -2.37 2.15 20.77; H130 -4.12 2.11 20.56; H131 -3.97 3.12 18.34; H132 -2.89 1.73 18.40; H133 -0.68 1.93 18.66; H134 -0.56 3.20 19.90; H135 0.16 3.44 18.30; C136 -3.21 9.37 20.32; C137 -3.00 9.06 18.85; N138 -1.96 8.08 18.58; C139 -0.66 8.64 18.93; H140 -4.06 10.05 20.46; H141 -2.33 9.85 20.76; H142 -3.41 8.46 20.88; H143 -3.93 8.70 18.41; H144 -2.76 10.00 18.32; H145 -0.47 8.64 20.01; H146 0.16 8.09 18.46; H147 -0.58 9.68 18.57; C148 -0.78 6.79 22.26; C149 -1.25 5.64 21.37; N150 -0.94 5.79 19.97; C151 0.47 5.77 19.68; H152 -1.04 6.60 23.30; H153 0.30 6.94 22.21; H154 -1.26 7.73 21.96; H155 -2.33 5.53 21.48; H156 -0.79 4.70 21.75; H157 0.96 4.87 20.09; H158 0.67 5.76 18.60; H159 1.01 6.64 20.08"}, "notes_on_the_results": {"doubts": ["The path's start lies 1.17 eV above the adsorbed complex. No path up to it was converged, so a higher saddle may lie there. Or a much easier way may start from that complex.", "The program warned of the electronic state or energy of the lowest product (changed order, unconfirmed state).", "What leaves is still bonded at the path's end (Ta109–N126), yet its leaving costs little or nothing. The surface's rearrangement afterwards probably hides that cost, so the desorption energy and the largest rise may be far too low.", "In the saddle the molecule comes within 2.3 Å of its periodic image, so the values are those of a crowded layer.", "The program warned of the electronic state or energy of the path's start (changed order, unconfirmed state).", "The program warned of the electronic state or energy of the saddle (changed order, unconfirmed state).", "The program warned of the electronic state or energy of the path's end (changed order, unconfirmed state).", "The program warned of the electronic state or energy of the adsorbed complex (unconfirmed state).", "The program warned of the electronic state or energy of the surface after the step (unconfirmed state)."]}, "run_times": ["search for the step's paths with the learned potential PET-MAD and D3(BJ) (159 atoms): 6,355 s on 16 vCPUs (Intel Xeon).", "first guesses at the step's saddles with the learned potential PET-MAD and D3(BJ) (159 atoms): 659 s on 16 vCPUs (Intel Xeon).", "searches for saddles and their ends with a learned potential, and not DFT, 3 runs (159 atoms): 36 to 289 s each on one shared H100.", "turning groups about their bonds, with no energies: 4 s on 4 vCPUs (AMD EPYC).", "relaxations with a learned potential, and not DFT, 2 runs (146 to 159 atoms): 28 to 69 s each on one shared H100.", "checks of the proposed structures with the learned potential PET-MAD and D3(BJ), 2 runs (159 atoms): 232 to 374 s each on 8 vCPUs (AMD EPYC, Intel Xeon).", "r²SCAN+rVV10 relaxation in our DFT code, with the learned potential PET-MAD choosing the steps (108 atoms): 271 s on 16 vCPUs (Intel Xeon).", "r²SCAN+rVV10 single point in our DFT code, with a search for lower electronic states (108 atoms): 10,271 s on 16 vCPUs (AMD EPYC).", "r²SCAN+rVV10 relaxation of a molecule in our DFT code, with the learned potential PET-MAD choosing the steps (51 atoms): 103 s on 16 vCPUs (Intel Xeon).", "r²SCAN+rVV10 single point of a molecule in our DFT code, with a search for lower electronic states (51 atoms): 213 s on 16 vCPUs (Intel Xeon).", "r²SCAN+rVV10 search for saddles and their ends in our DFT code, with the learned potential PET-MAD choosing the steps (159 atoms): 41,837 s on 32 vCPUs (Intel Xeon).", "r²SCAN+rVV10 single point in our DFT code, with a search for lower electronic states, 12 runs (146 to 159 atoms): 2,987 to 5,130 s each on 32 vCPUs (AMD EPYC, Intel Xeon).", "r²SCAN+rVV10 relaxation in our DFT code, with the learned potential PET-MAD choosing the steps, 9 runs (146 to 159 atoms): 3,849 to 7,415 s each on 32 vCPUs (AMD EPYC, Intel Xeon).", "search for the lowest product with the learned potential PET-MAD and D3(BJ) (159 atoms): 922 s on 16 vCPUs (AMD EPYC).", "r²SCAN+rVV10 relaxation of a molecule in our DFT code, with the learned potential PET-MAD choosing the steps, 2 runs (13 atoms): 37 to 39 s each on 8 vCPUs (Intel Xeon).", "r²SCAN+rVV10 single point of a molecule in our DFT code, with a search for lower electronic states, 2 runs (13 atoms): 46 s each on 8 vCPUs (Intel Xeon).", "rev-vdW-DF2 single point in our DFT code, with a search for lower electronic states, 2 runs (108 to 146 atoms): 334 to 426 s each on 32 vCPUs (AMD EPYC).", "RPBE single point in our DFT code, with a search for lower electronic states, 2 runs (108 to 146 atoms): 395 to 543 s each on 32 vCPUs (AMD EPYC, Intel Xeon).", "rev-vdW-DF2 single point of a molecule in our DFT code, with a search for lower electronic states (51 atoms): 46 s on 16 vCPUs (Intel Xeon).", "RPBE single point of a molecule in our DFT code, with a search for lower electronic states (51 atoms): 36 s on 16 vCPUs (Intel Xeon 6975P-C).", "rev-vdW-DF2 single point of a molecule in our DFT code, with a search for lower electronic states (13 atoms): 21 s on 8 vCPUs (AMD EPYC 9755).", "RPBE single point of a molecule in our DFT code, with a search for lower electronic states (13 atoms): 10 s on 8 vCPUs (AMD EPYC 9755).", "rev-vdW-DF2 single points on 4 structures in our DFT code, with a search for lower electronic states (159 atoms): 1,736 s on 32 vCPUs (AMD EPYC).", "RPBE single points on 4 structures in our DFT code, with a search for lower electronic states (159 atoms): 1,608 s on 32 vCPUs (AMD EPYC).", "r²SCAN+rVV10 force constants by finite differences in our DFT code, 4 runs (146 to 159 atoms): 6,874 to 13,864 s each on 32 vCPUs (AMD EPYC, Intel Xeon).", "r²SCAN+rVV10 force constants by finite differences in our DFT code, 2 runs (51 to 108 atoms): 591 to 2,826 s each on 16 vCPUs (AMD EPYC, Intel Xeon).", "r²SCAN+rVV10 force constants by finite differences in our DFT code (13 atoms): 124 s on 8 vCPUs (AMD EPYC 9755)."]}